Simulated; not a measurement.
{"formula": "NbFe6Al6", "space_group": "Immm", "property": "electric field gradients and quadrupole couplings", "method": {"name": "r²SCAN", "program": "dft", "known_error": "In our tests on 74 crystals, none a known magnet or with a U, 83 quadrupole couplings lay typically 10% from the measured ones, but small ones can be far off, and in four salts with nearly degenerate d orbitals Fe's Mössbauer splittings were mostly 1.6 to 3 times too large."}, "notes": ["The gradients are for atoms at rest. Vzz is the tensor's principal value of largest size. A coupling is the size of eQVzz/h, for the isotope's tabulated quadrupole moment Q (Stone, IAEA, INDC(NDS)-0833, 2021). A site's number counts its element's sites in the structure's order.", "The gradients are those of the magnetic state, whose order, uneven filling of the orbitals or slight distortion can give a site a gradient or an asymmetry that the structure's symmetry forbids. Where it makes a site's atoms differ, the largest is given. An NQR line leaves out the hyperfine field of that order, which would split it.", "The remaining notes are on the crystal's structure and ground state.", "r²SCAN puts the magnetic metals Cr, Fe and Co too low in energy beside many of their compounds, so one that has been made can seem unstable, most of all where that element is among its competing phases.", "r²SCAN can give a metal moments that are too large, or that the real one lacks, and can choose the wrong order."], "caution": "Some of these results are doubtful; see the notes after them.", "values": {"sites": {"Nb": {"Vzz_1e21_V_per_m2": -1.89, "asymmetry": 0.74, "isotope": "93Nb", "quadrupole_coupling_size_MHz": 14.6, "highest_NQR_line_MHz": 2.33}, "Fe1": {"Vzz_1e21_V_per_m2": -6.49, "asymmetry": 0.16}, "Fe2": {"Vzz_1e21_V_per_m2": -6.2, "asymmetry": 0.12}, "Al1": {"Vzz_1e21_V_per_m2": 2.28, "asymmetry": 0.17, "Vzz_axis": "along b (towards a neighbouring Nb)", "isotope": "27Al", "quadrupole_coupling_size_MHz": 8.09, "highest_NQR_line_MHz": 2.41}, "Al2": {"Vzz_1e21_V_per_m2": -3.82, "asymmetry": 0.72, "Vzz_axis": "along b", "isotope": "27Al", "quadrupole_coupling_size_MHz": 13.5, "highest_NQR_line_MHz": 3.75}, "Al3": {"Vzz_1e21_V_per_m2": -3.44, "asymmetry": 0.8, "Vzz_axis": "along b", "isotope": "27Al", "quadrupole_coupling_size_MHz": 12.2, "highest_NQR_line_MHz": 3.33}}}, "structure": {"cell": {"a": 4.904, "b": 8.433, "c": 8.436}, "sites": [["Nb", "2a", 0, 0, 0], ["Fe", "4h", 0, 0.257, 0.5], ["Fe", "8k", 0.25, 0.25, 0.25], ["Al", "4g", 0, 0.3304, 0], ["Al", "4i", 0, 0, 0.3396], ["Al", "4j", 0.5, 0, 0.1757]], "relaxed_in": "r²SCAN", "starting_structure": "a calculated one from the Alexandria database"}, "ground_state": {"method": "r²SCAN", "program": "dft", "energy_above_hull_meV_per_atom": 33, "magnetic_order": "ferromagnetic", "kind_of_order_is_decided_in_this_method": false}, "notes_on_the_results": {"notes": ["By Löwdin's projections, Al1's p orbital along the axis of Vzz holds 0.72 electrons, and the two across it 0.84 each on average; Al2's p orbital along the axis of Vzz holds 0.99 electrons, and the two across it 0.71 each on average; Al3's p orbital along the axis of Vzz holds 0.98 electrons, and the two across it 0.75 each on average. These counts move charge from anions to cations, so they compare only between sites with like neighbours, and to about 0.03 electron. In our tests such counts followed large changes of a gradient, but not always those of about 10%.", "At Nb, Fe1 and Fe2, a coarser mesh of k-points may change the gradient by up to a quarter, or by 0.04 × 10²¹ V/m² where it is small.", "Where the asymmetry is near 1, Vzz's sign and axis say little.", "The remaining notes are on the crystal's structure and ground state.", "The magnetic order is undecided, since the lowest states are too close to rank with confidence."]}, "run_times": {"this_property": ["r²SCAN single point with electric field gradients, 2 runs (13 atoms, spin-polarised): 32 s (500 k-points) and 64 s (1,215 k-points) on 16 vCPUs (AMD EPYC).", "r²SCAN single point (13 atoms, 500 k-points, spin-polarised): 32 s on 16 vCPUs (AMD EPYC).", "Together these used 34 vCPU-minutes."]}}